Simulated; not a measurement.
{"material": "Ga0.75Sc0.25N with Lu on 12.5% of the cation sites, stress-free", "series": ["Wurtzites with 6 Lu on cation sites, in a cell of 48 formula units, stress-free: the host changes", "Ga0.75Sc0.25N with 6 X on cation sites, in a cell of 48 formula units, stress-free: the element X changes", "Ga0.75Sc0.25N with n Lu on cation sites, in a cell of 48 formula units, stress-free: the number n changes"], "method": "Plane-wave PAW DFT in our DFT code, with static nuclei, in a neutral periodic cell of 48 formula units, Ga30Sc12Lu6N48. Structures were searched with the learned potential PET-MAD, which also proposed the steps, and relaxed on r²SCAN+rVV10's forces at the k-point (¼, ¼, ¼). Values in r²SCAN, PBEsol and LDA are each relaxed again in that functional, on its own lattice, and HSE06's are single points on the r²SCAN+rVV10 structures. Energies, gaps and charges are taken on four k-points that include Γ, after a search for lower electronic states, which also tries spin in the main method, and in the others if the gap is narrow. A gap is between the last filled and the first empty level there, a defect's included. The smooth cutoff is centred at 570 eV, or 510 eV in HSE06. The cell's size and c/a are free, and it keeps its hexagonal or cubic shape. The cations are in one fixed quasi-random arrangement. Coordinations are Hoppe's effective ones, with their weighted bond lengths. The layered structure is the wurtzite's own cell, relaxed with each column's mean buckling held at zero, so it needn't be a minimum. Rock salt and zinc blende have a quasi-random arrangement of their own. Two cells' levels are lined up by the mean electrostatic potential at their N atoms. There is no vibrational, surface or interface energy.", "known_errors": ["The checks against measurements give mean differences, for r²SCAN+rVV10 unless another method is named. Our marks were set beforehand. A value's is in brackets, and changes between compositions or stresses have to be within 50% of their size, with 80% going the right way.", "The lattice constant a, against AlScN and GaScN films: 0.8% off on 13 values (mark 1%); the changes are 31% off; 9 of 9 go the right way. This met our marks.", "The ratio c/a, against AlScN, AlBN, GaScN and ZnMgO films: 0.9% off on 20 values (mark 1.5%); the changes are 33% off; 12 of 12 go the right way. This met our marks.", "The HSE06 gap, against AlScN, AlBN, AlYN and ZnMgO films: 12% off on 13 values (mark 10%); the changes are 39% off; 7 of 8 go the right way. This missed our marks.", "The dopant's share past which rock salt is lower than wurtzite, against where it first appears in films: 33% off on 4 values (mark 25%). This missed our marks. It's 49% against 35 to 40% in AlScN, 37% against 58% in ZnMgO, and 19% against 30% in AlCrN.", "Other dopants weren't checked, nor the effects of vacancies or strain.", "VASP's r²SCAN+rVV10 differs by 1% on 7 energies (of 339 meV per formula unit on average).", "In undoped crystals, on 33 energies (of 350 meV per formula unit on average), the differences from the RPA are 3% for r²SCAN+rVV10, 5% for r²SCAN, 9% for PBEsol, 6% for LDA and 4% for HSE06.", "A doped cell's stress-free phases are searched twice, the second time harder. So a lower form may remain.", "Another quasi-random arrangement of the dopants changed 36 energies between phases by 5% on average, and 27 meV per formula unit at most."], "energy_over_the_wurtzite_phase_meV_per_formula_unit": {"layered hexagonal (held flat)": {"r²SCAN+rVV10": 180.1, "r²SCAN": 190.7, "PBEsol": 161.3, "LDA": 160.9, "HSE06": 189.7, "methods_agree_on_the_sign": "yes"}, "rock salt": {"r²SCAN+rVV10": 332.5, "r²SCAN": 388.3, "PBEsol": 309.6, "LDA": 301.1, "HSE06": 398.1, "methods_agree_on_the_sign": "yes"}, "zinc blende": {"r²SCAN+rVV10": 73.9, "r²SCAN": 72.6, "PBEsol": 66.2, "LDA": 67.5, "HSE06": 78.4, "methods_agree_on_the_sign": "yes"}}, "lowest_of_these": {"r²SCAN+rVV10": "wurtzite", "r²SCAN": "wurtzite", "PBEsol": "wurtzite", "LDA": "wurtzite", "HSE06": "wurtzite"}, "changes": {"from": "GaN with Sc on 25% of the cation sites, stress-free", "the layered hexagonal (held flat) phase's energy over the wurtzite phase's, in meV per formula unit": {"r²SCAN+rVV10": -88.1, "r²SCAN": -88.1, "PBEsol": -87.0, "LDA": -91.2, "HSE06": -86.4, "methods_agree_on_the_sign": "yes"}, "the rock salt phase's energy over the wurtzite phase's, in meV per formula unit": {"r²SCAN+rVV10": -139.9, "r²SCAN": -140.5, "PBEsol": -137.2, "LDA": -142.5, "HSE06": -138.7, "methods_agree_on_the_sign": "yes"}, "the zinc blende phase's energy over the wurtzite phase's, in meV per formula unit": {"r²SCAN+rVV10": 22.0, "r²SCAN": 21.0, "PBEsol": 19.4, "LDA": 20.4, "HSE06": 21.8, "methods_agree_on_the_sign": "yes"}, "the wurtzite phase's gap, in eV": {"r²SCAN+rVV10": -0.12, "r²SCAN": -0.1, "PBEsol": -0.1, "LDA": -0.14, "HSE06": -0.15, "methods_agree_on_the_sign": "yes"}, "the wurtzite phase's last filled and first empty levels, in eV": {"HSE06": [-0.09, -0.24]}}, "phases": {"wurtzite": {"search": "PET-MAD relaxed 51 starts, of which 51 kept this phase, and r²SCAN+rVV10 refined 2.", "r²SCAN+rVV10": {"a_A": 3.346, "c_A": 5.177, "c_over_a": 1.547, "mean_u": 0.3918, "least_and_most_buckling_of_a_column_A": [0.4, 0.65], "volume_per_cation_site_A3": 25.1, "by_element": {"Ga": {"coordination": 4.0, "bond_A": 1.963, "bader_charge_e": 1.63}, "Lu": {"coordination": 4.0, "bond_A": 2.164, "bader_charge_e": 1.95}, "Sc": {"coordination": 4.0, "bond_A": 2.087, "bader_charge_e": 1.89}, "N": {"coordination": 3.8, "bond_A": 2.005, "bader_charge_e": -1.74}}}, "r²SCAN": {"a_A": 3.351, "c_A": 5.2}, "PBEsol": {"a_A": 3.346, "c_A": 5.178}, "LDA": {"a_A": 3.317, "c_A": 5.122}, "gap_eV": {"r²SCAN+rVV10": 2.71, "r²SCAN": 2.73, "PBEsol": 2.28, "LDA": 2.45, "HSE06": 3.51}}, "layered hexagonal (held flat)": {"r²SCAN+rVV10": {"a_A": 3.486, "c_A": 4.597, "c_over_a": 1.319, "mean_u": 0.5, "least_and_most_buckling_of_a_column_A": [0.0, 0.0], "volume_per_cation_site_A3": 24.19, "by_element": {"Ga": {"coordination": 3.9, "bond_A": 1.997, "bader_charge_e": 1.66}, "Lu": {"coordination": 4.8, "bond_A": 2.202, "bader_charge_e": 1.95}, "Sc": {"coordination": 4.7, "bond_A": 2.133, "bader_charge_e": 1.9}, "N": {"coordination": 4.1, "bond_A": 2.05, "bader_charge_e": -1.75}}}, "r²SCAN": {"a_A": 3.49, "c_A": 4.623}, "PBEsol": {"a_A": 3.488, "c_A": 4.587}, "LDA": {"a_A": 3.459, "c_A": 4.536}, "gap_eV": {"r²SCAN+rVV10": 1.82, "r²SCAN": 1.81, "PBEsol": 1.4, "LDA": 1.59, "HSE06": 2.58}, "last_filled_and_first_empty_levels'_shifts_from_the_wurtzite_phase_eV": {"HSE06": [0.86, -0.06]}}, "rock salt": {"search": "PET-MAD relaxed 51 starts, of which 51 kept this phase, and r²SCAN+rVV10 refined 3.", "r²SCAN+rVV10": {"a_A": 4.369, "volume_per_cation_site_A3": 20.84, "by_element": {"Ga": {"coordination": 5.8, "bond_A": 2.142, "bader_charge_e": 1.68}, "Sc": {"coordination": 5.9, "bond_A": 2.207, "bader_charge_e": 1.92}, "Lu": {"coordination": 5.9, "bond_A": 2.257, "bader_charge_e": 1.97}, "N": {"coordination": 5.8, "bond_A": 2.169, "bader_charge_e": -1.78}}}, "r²SCAN": {"a_A": 4.383}, "PBEsol": {"a_A": 4.368}, "LDA": {"a_A": 4.328}, "gap_eV": {"r²SCAN+rVV10": 1.83, "r²SCAN": 1.9, "PBEsol": 1.39, "LDA": 1.29, "HSE06": 2.72}, "last_filled_and_first_empty_levels'_shifts_from_the_wurtzite_phase_eV": {"HSE06": [0.67, -0.12]}}, "zinc blende": {"search": "PET-MAD relaxed 51 starts, of which 51 kept this phase, and r²SCAN+rVV10 refined 2.", "r²SCAN+rVV10": {"a_A": 4.658, "volume_per_cation_site_A3": 25.27, "by_element": {"Ga": {"coordination": 4.0, "bond_A": 1.969, "bader_charge_e": 1.61}, "Sc": {"coordination": 4.0, "bond_A": 2.078, "bader_charge_e": 1.87}, "Lu": {"coordination": 4.0, "bond_A": 2.156, "bader_charge_e": 1.92}, "N": {"coordination": 3.9, "bond_A": 2.008, "bader_charge_e": -1.72}}}, "r²SCAN": {"a_A": 4.668}, "PBEsol": {"a_A": 4.658}, "LDA": {"a_A": 4.614}, "gap_eV": {"r²SCAN+rVV10": 2.69, "r²SCAN": 2.69, "PBEsol": 2.25, "LDA": 2.43, "HSE06": 3.5}, "last_filled_and_first_empty_levels'_shifts_from_the_wurtzite_phase_eV": {"HSE06": [-0.19, -0.19]}}}, "r²SCAN+rVV10_structure_of_the_wurtzite_phase": {"cell_A": [[10.038, 0.0, 0.0], [0.0, 11.591, 0.0], [0.0, 0.0, 10.354]], "fractional_positions": {"Ga": "0.0014 0.0025 0.0022; 0.1647 0.2480 0.0103; 0.9942 0.1599 0.2492; 0.1667 0.4124 0.2502; 0.9917 0.0009 0.5025; 0.9982 0.1575 0.7556; 0.0003 0.4900 0.0065; 0.1592 0.9210 0.2560; 0.0030 0.5084 0.5028; 0.1601 0.7551 0.5107; 0.9925 0.6719 0.7603; 0.1617 0.9203 0.7489; 0.3400 0.1675 0.2591; 0.5044 0.4085 0.2595; 0.5108 0.2444 0.5052; 0.3343 0.4982 0.0136; 0.4979 0.7565 0.9994; 0.5077 0.9216 0.2551; 0.5045 0.7532 0.5036; 0.5015 0.9164 0.7491; 0.8394 0.2448 0.0021; 0.6661 0.1634 0.2538; 0.6703 0.0028 0.5054; 0.8300 0.2375 0.5031; 0.6734 0.1591 0.7522; 0.8324 0.7584 0.0049; 0.8308 0.9280 0.2524; 0.6643 0.5007 0.5075; 0.6698 0.6800 0.7586; 0.8379 0.9178 0.7552", "Lu": "0.1605 0.2473 0.4861; 0.1688 0.4176 0.7549; 0.0029 0.6686 0.2360; 0.8379 0.4110 0.7292; 0.6688 0.5005 0.9866; 0.8276 0.7523 0.4987", "Sc": "0.1641 0.7532 0.9819; 0.3270 0.9994 0.0102; 0.4982 0.2501 0.9973; 0.3368 0.9896 0.4841; 0.3311 0.1572 0.7430; 0.4982 0.4161 0.7363; 0.3330 0.6791 0.2448; 0.3361 0.5078 0.4805; 0.3401 0.6717 0.7420; 0.6698 0.9982 0.9931; 0.8317 0.4060 0.2595; 0.6581 0.6680 0.2411", "N": "0.9997 0.0008 0.1909; 0.1673 0.2439 0.2063; 0.9818 0.1570 0.4348; 0.1575 0.4275 0.4400; 0.9982 0.9978 0.6919; 0.1545 0.2395 0.6936; 0.0026 0.1653 0.9470; 0.1702 0.4155 0.9657; 0.0035 0.4848 0.1937; 0.1723 0.7691 0.1802; 0.0102 0.6667 0.4445; 0.1475 0.9142 0.4442; 0.0050 0.5196 0.6900; 0.1552 0.7559 0.7067; 0.9859 0.6576 0.9560; 0.1576 0.9261 0.9364; 0.3332 0.0020 0.2186; 0.5018 0.2472 0.2012; 0.3507 0.1659 0.4496; 0.5123 0.4072 0.4524; 0.3328 0.9845 0.6879; 0.5126 0.2389 0.6952; 0.3229 0.1678 0.9466; 0.4833 0.4180 0.9370; 0.3377 0.4932 0.2102; 0.4977 0.7669 0.1867; 0.3309 0.6894 0.4516; 0.5205 0.9115 0.4426; 0.3361 0.5059 0.6777; 0.5148 0.7583 0.6914; 0.3420 0.6602 0.9495; 0.4934 0.9144 0.9375; 0.6648 0.0046 0.1944; 0.8316 0.2363 0.1916; 0.6673 0.1639 0.4434; 0.8335 0.4143 0.4690; 0.6691 0.9960 0.6984; 0.8359 0.2254 0.6884; 0.6768 0.1705 0.9398; 0.8498 0.4036 0.9419; 0.6610 0.4912 0.1957; 0.8247 0.7667 0.1972; 0.6497 0.6558 0.4408; 0.8301 0.9309 0.4401; 0.6634 0.5180 0.7040; 0.8344 0.7556 0.7075; 0.6667 0.6862 0.9496; 0.8469 0.9162 0.9432"}}, "run_times": ["one phase's search with PET-MAD, and its r²SCAN+rVV10 relaxations in our DFT code, 6 runs (96 atoms): 175 to 599 s each on 8 vCPUs (AMD EPYC, Intel Xeon).", "one route's r²SCAN+rVV10 relaxations and elastic bands in our DFT code, with starts and steps from PET-MAD (96 atoms): 2,430 s on 8 vCPUs (Intel Xeon).", "r²SCAN+rVV10 single points in our DFT code, with a search for lower electronic states and Bader charges (96 atoms): 1,781 s on 8 vCPUs (AMD EPYC).", "the phases, bands and saddle relaxed again in r²SCAN, in our DFT code, with steps from PET-MAD (96 atoms): 1,181 s on 8 vCPUs (Intel Xeon).", "r²SCAN single points in our DFT code, with a search for lower electronic states (96 atoms): 512 s on 8 vCPUs (AMD EPYC).", "the phases, bands and saddle relaxed again in PBEsol, in our DFT code, with steps from PET-MAD (96 atoms): 2,139 s on 8 vCPUs (Intel Xeon).", "PBEsol single points in our DFT code, with a search for lower electronic states (96 atoms): 117 s on 8 vCPUs (AMD EPYC).", "the phases, bands and saddle relaxed again in LDA, in our DFT code, with steps from PET-MAD (96 atoms): 1,183 s on 8 vCPUs (AMD EPYC).", "LDA single points in our DFT code, with a search for lower electronic states (96 atoms): 322 s on 8 vCPUs (Intel Xeon).", "HSE06 single points in our DFT code, with a search for lower electronic states (96 atoms): 1,705 s on 16 vCPUs (AMD EPYC)."]}